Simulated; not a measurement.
{"formula": "CsNb4Cl11", "space_group": "Pmma", "property": "band gap under pressure", "method": {"name": "r²SCAN, from cells of slightly less and more volume with the shape and atoms relaxed, at 0 K", "program": "dft", "known_error": "In our tests of r²SCAN on nine mostly stiff crystals without moments, the gap's dE/d ln V was on average 1.0 eV from the measured one and its dE/dP 7 meV per GPa, though a soft crystal's error per GPa can be many times that."}, "caution": "Some of these results are doubtful; see the notes after them.", "values": {"gap_slope_with_pressure_meV_per_GPa": -30.5, "gap_slope_with_log_volume_eV": 0.51, "least_direct_gap_slope_with_log_volume_eV": 0.34, "hydrostatic_bulk_modulus_GPa": 16.6}, "structure": {"cell": {"a": 16.232, "b": 6.977, "c": 6.922}, "sites": [["Cs", "2e", 0.25, 0, 0.4806], ["Nb", "4g", 0, 0.2874, 0], ["Nb", "4j", 0.1406, 0.5, 0.8798], ["Cl", "2f", 0.25, 0.5, 0.6001], ["Cl", "4i", 0.0831, 0, 0.133], ["Cl", "4j", 0.0862, 0.5, 0.2084], ["Cl", "4k", 0.25, 0.2678, 0.0124], ["Cl", "8l", 0.0774, 0.2493, 0.6898]], "relaxed_in": "r²SCAN", "starting_structure": "a measured one from the Crystallography Open Database"}, "ground_state": {"method": "r²SCAN", "program": "dft", "energy_above_hull_meV_per_atom": 0, "band_gap_eV": 0.65, "magnetic_order": "none"}, "notes_on_the_results": {"notes": ["With 2% less and more volume (steps of 0.02 in ln V), and the shape and atoms relaxed, the pressure changes by +0.37 and −0.29 GPa, which is a bulk modulus of 16.6 GPa. Each 1% of volume changes a by 0.05%, b by 0.12% and c by 0.83%.", "The r²SCAN gap changes by −10 meV when squeezed and by +10 meV when stretched, so dE/d ln V is 0.51 eV and dE/dP is −30.5 meV per GPa.", "The least direct gap changes by −7 meV when squeezed and by +7 meV when stretched, so its dE/d ln V is 0.34 eV and its dE/dP is −20.5 meV per GPa.", "A slope of under 1 eV in the volume is within the method's error, so even its sign is unsure.", "The remaining notes are on the crystal's structure and ground state.", "Its volume ends 5% larger than in the measured structure from which it began, which is beyond the usual error.", "At its size, the gap in r²SCAN is typically 20 to 40% too narrow, by our tests, and can be under half the real one."]}, "run_times": {"this_property": ["r²SCAN relaxation in a fixed cell, 6 runs (32 atoms, 60 k-points): from 33 s (4 steps) to 2.5 min (6 steps) on 16 vCPUs, summing to 6.9 min.", "r²SCAN single point with band energies, 3 runs (32 atoms, 32 k-points): from 23 s to 45 s (both of those: bands at 34 k-points) on 16 vCPUs, summing to 1.8 min.", "Together these used 2.3 vCPU-hours."]}}